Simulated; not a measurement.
{"formula": "Cu4TiSe4", "space_group": "I-42m", "property": "effective masses", "method": {"name": "r²SCAN without spin–orbit coupling or phonons, as the bare bands' conductivity masses, averaged over each edge's carriers at 300 K", "program": "The DFT code and BoltzTraP2 26.3.1", "known_error": "In our tests against HSE06 with spin–orbit coupling, r²SCAN's mean masses were 8% off for the electrons of 12 semiconductors and 13% off for the holes of nine, which were mostly too light."}, "notes": ["A carrier's mass is the harmonic mean over directions.", "The distance to the next band is the least at one k-point, among the states within 0.1 eV of the edge.", "Coordinates of k are in the reciprocal axes of the conventional cell.", "The remaining notes are on the crystal's structure and ground state.", "r²SCAN puts Cu's and Ag's filled d levels too high, so such a compound's gap is typically 0.6 to 1.1 eV too narrow, and can close."], "values": {"electron_mass_mₑ": 1.3, "electron_masses_by_direction_mₑ": {"in the ab plane": 1.5, "along c": 1.1}, "electron_density_of_states_mass_mₑ": 2.9, "effective_density_of_conduction_states_at_300_K_per_cm3": 1.2e+20, "conduction_bottom_at": "near k = (0.17, 0.17, 1)", "distance_to_the_next_conduction_band_eV": 0.05, "hole_mass_mₑ": 1.8, "hole_masses_by_direction_mₑ": {"in the ab plane": 1.5, "along c": 3.0}, "hole_density_of_states_mass_mₑ": 4.6, "effective_density_of_valence_states_at_300_K_per_cm3": 2.5e+20, "valence_top_at": "near k = (0.43, 0.43, 0)", "distance_to_the_next_valence_band_eV": 0.0}, "structure": {"cell": {"a": 5.627, "c": 11.209}, "sites": [["Cu", "4c", 0, 0.5, 0], ["Cu", "4e", 0, 0, 0.2472], ["Ti", "2a", 0, 0, 0], ["Se", "8i", 0.2506, 0.2506, 0.375]], "relaxed_in": "r²SCAN", "starting_structure": "a calculated one, made by putting other elements into a structure from the Materials Project or the Crystallography Open Database and relaxing it with the learned potential PET-OMat"}, "ground_state": {"method": "r²SCAN", "program": "dft", "energy_above_hull_meV_per_atom": 0, "magnetic_order": "none"}, "run_times": {"this_property": ["r²SCAN single point with band energies, 3 runs (9 atoms, 75 k-points): from 9 s (bands at 1 k-point) to 20 s (bands at 70 k-points) on 4 vCPUs (AMD EPYC), summing to 44 s.", "r²SCAN single point with band energies, 4 runs (9 atoms, 75 k-points): from 13 s (bands at 212 k-points) to 24 s (bands at 320 k-points) on 16 vCPUs (AMD EPYC), summing to 83 s.", "BoltzTraP2, band interpolation and Boltzmann transport (9 atoms, 8 bands, 531 irreducible k-points): 21 s on 4 vCPUs (AMD EPYC).", "Together these used 26 vCPU-minutes."]}}